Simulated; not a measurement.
{"formula": "YbLu2Po4", "space_group": "P2/m", "property": "electric field gradients and quadrupole couplings", "method": {"name": "r²SCAN+rVV10", "program": "dft", "known_error": "In our tests on 74 crystals, 83 quadrupole couplings of various elements lay typically 10% from the measured ones, and within 25% four times in five, though small ones can be far off."}, "notes": ["The gradients are for atoms at rest. Vzz is the tensor's principal value of largest size. A coupling is the size of eQVzz/h, for the isotope's tabulated quadrupole moment Q (Stone, IAEA, INDC(NDS)-0833, 2021). A site's number counts its element's sites in the structure's order.", "Spin–orbit coupling is left out, which can move the gradients at and beside Yb, Lu and Po. In our tests it moved some heavy elements' by next to nothing, and Bi's in Bi₂Se₃ by over half.", "We haven't compared a gradient at Po1 and Po2 with measurement, so the known error doesn't cover it.", "The remaining notes are on the crystal's structure and ground state.", "Nearly all the compounds of Po from which the hull is built are copies of like elements' compounds, so a missing competing phase is likelier than usual.", "r²SCAN binds trivalent Yb too weakly, by about 0.6 eV for each Yb atom beyond its usual error, and divalent YbCl₂ by 0.4, in our tests against measurement. It also puts Yb's filled 4f levels too high, which narrows the gap of a compound of divalent Yb or closes it."], "caution": "The crystal's structure or ground state is in some doubt; see the notes after the results.", "values": {"sites": {"Yb": {"Vzz_1e21_V_per_m2": null}, "Lu1": {"Vzz_1e21_V_per_m2": 5.29, "asymmetry": 0.42, "Vzz_axis": "towards a neighbouring Po", "isotope": "175Lu", "quadrupole_coupling_size_MHz": 447, "highest_NQR_line_MHz": 93.9}, "Lu2": {"Vzz_1e21_V_per_m2": -7.34, "asymmetry": 0.07, "Vzz_axis": "towards a neighbouring Po", "isotope": "175Lu", "quadrupole_coupling_size_MHz": 619, "highest_NQR_line_MHz": 133}, "Po1": {"Vzz_1e21_V_per_m2": 3.75, "asymmetry": 0.4}, "Po2": {"Vzz_1e21_V_per_m2": -8.32, "asymmetry": 0.33}}}, "structure": {"cell": {"a": 7.539, "b": 4.389, "c": 7.687, "beta": 108.15}, "sites": [["Yb", "1a", 0, 0, 0], ["Lu", "1f", 0, 0.5, 0.5], ["Lu", "1g", 0.5, 0, 0.5], ["Po", "2m", 0.2523, 0, 0.745], ["Po", "2n", 0.2628, 0.5, 0.2499]], "relaxed_in": "r²SCAN+rVV10", "starting_structure": "a guess, made by putting other elements into another crystal's structure, with its cell estimated from like compounds, by learned potentials and a fit to DFT's volumes"}, "ground_state": {"method": "r²SCAN+rVV10", "program": "dft", "energy_above_hull_meV_per_atom": 9, "magnetic_order": "none"}, "notes_on_the_results": {"notes": ["In 10²¹ V/m², Vzz comes out as −5.67 (asymmetry 0.07) at Yb. That isn't given as a value, since the f shell may be partly filled, and this calculation can't be relied on for which of its orbitals are filled.", "At Po1 and Po2, a coarser mesh of k-points may change the gradient by up to a quarter, or by 0.04 × 10²¹ V/m² where it is small.", "The remaining notes are on the crystal's structure and ground state.", "The ground state's bands, in r²SCAN+rVV10, touch or overlap only slightly, and that functional can close a real gap.", "Spin–orbit coupling takes the ground state's density of states at the Fermi level from 0.18 to 1.37 per eV per atom. So large a change may come from a sharp peak, and is then unreliable."]}, "run_times": {"this_property": ["r²SCAN+rVV10 single point with electric field gradients, 2 runs (7 atoms): 46 s (784 k-points) and 2.7 min (1,620 k-points) on 16 vCPUs (Intel Xeon)."]}}